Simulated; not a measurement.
{"formula": "SrBiSbO6", "space_group": "P-31c", "property": "lattice thermal conductivity", "of": {"temperature_K": 300}, "method": {"name": "the phonons' Boltzmann equation with three-phonon, four-phonon and isotope scattering, and wave-like tunnelling between branches, on forces from r²SCAN", "program": "The DFT code, phono3py 4.13 and FourPhonon 1.3, with our own scripts for the force constants", "known_error": "In our test of r²SCAN near 300 K on 44 crystals that are bonded in three dimensions, it lay typically 13% above single crystals' measured values and 50% above polycrystals', and one in ten was off by a factor of 2."}, "notes": ["Bi and Sb are ordered here on sites with like surroundings, over which a real sample may mix them at random. The conductivity is the ordered model's. Scattering by disorder is left out, so the disordered alloy's may be several times lower, above all where it mixes unlike masses.", "The conductivity is a mean over directions, for the perfect lattice as it is at 0 K, whether or not that survives to this temperature.", "The force constants were fitted to the forces in 78 randomly displaced supercells, with Born charges found by perturbation theory with r²SCAN.", "The strongest bonds set the cubic forces' share, which says little of a loosely held atom.", "The carriers' medians are weighted by the heat that each mode carries, and that of the free path needn't be the product of the other two. These medians follow whichever modes still carry the heat, so more scattering can raise them.", "The carriers' speed along a direction is only its part that way, and the figures that name no direction are of the mean.", "Branches are counted from the lowest at each wavevector.", "The phonons' mesh has 405 wavevectors, and a listed mode's share of the heat is that of all its equivalent wavevectors together. The modes nearest Γ also stand for the longer waves that the mesh misses, so their shares, and those of the lowest frequencies, depend on the mesh.", "Tunnelling between branches is in the conductivity, and is left out of the shares of the heat and of the medians.", "Wavevectors q are in the reciprocal axes of the conventional cell.", "The vibrations are calculated without spin–orbit coupling, which can shift them with such heavy atoms.", "The remaining notes are on the crystal's structure and ground state.", "The gap in r²SCAN is typically 20 to 30% too narrow, by our tests."], "caution": "Some of these results are doubtful; see the notes after them.", "values": {"conductivity_W_per_m_K": 6.7, "conductivity_by_axis_W_per_m_K": {"a": 8.2, "b": 8.2, "c": 3.5}, "isotopically_pure_conductivity_W_per_m_K": 6.7, "conductivity_in_100_nm_grains_W_per_m_K": 4.2, "conductivity_by_axis_within_one_100_nm_grain_W_per_m_K": {"a": 5.2, "b": 5.2, "c": 2.3}, "frequency_below_which_heat_is_carried_in_100_nm_grains_cm-1": {"50%": 69, "90%": 191}, "percent_of_heat_by_the_lowest_three_branches_in_100_nm_grains": 46, "lattice_thermal_diffusivity_mm2_per_s": 3.2, "isochoric_heat_capacity_MJ_per_m3_K": 2.1, "heat_carriers": {"median_free_path_nm": 45, "median_speed_km_per_s": 2.5, "median_lifetime_ps": 16, "percent_of_heat_capacity_that_carries_half_the_heat": 1.1}, "heat_carriers_along_the_best_direction": {"median_speed_km_per_s": 2.1, "median_lifetime_ps": 16, "percent_of_heat_capacity_that_carries_half_the_heat": 0.66}, "heat_carriers_along_the_worst_direction": {"median_speed_km_per_s": 1.5, "median_lifetime_ps": 18, "percent_of_heat_capacity_that_carries_half_the_heat": 0.65}, "frequency_below_which_heat_is_carried_cm-1": {"50%": 57, "90%": 127}, "percent_of_heat_by_frequency_cm-1": {"0 to 25": 10, "25 to 50": 35, "50 to 75": 19, "75 to 100": 22, "100 to 125": 4, "125 to 150": 2, "150 to 175": 1, "175 to 200": 1, "200 to 225": 0, "225 to 250": 1, "over 250": 5}, "percent_of_heat_by_branch": {"1": 16, "2": 17, "3": 23, "4": 6, "5": 12, "6": 11, "7 to 54": 14}, "modes_that_carry_the_most_heat": [{"branch": 3, "at": "q = (1/9, 0, 0)", "equivalent_wavevectors": 6, "frequency_cm-1": 45, "speed_km_per_s": 5.6, "lifetime_ps": 47, "percent_of_heat": 9.8}, {"branch": 3, "at": "q = (1/9, 0, 1/5)", "equivalent_wavevectors": 12, "frequency_cm-1": 50, "speed_km_per_s": 5.1, "lifetime_ps": 18, "percent_of_heat": 5.0}, {"branch": 1, "at": "q = (1/9, 0, 1/5)", "equivalent_wavevectors": 12, "frequency_cm-1": 24, "speed_km_per_s": 2.5, "lifetime_ps": 54, "percent_of_heat": 3.5}, {"branch": 2, "at": "q = (1/9, 0, 1/5)", "equivalent_wavevectors": 12, "frequency_cm-1": 27, "speed_km_per_s": 2.9, "lifetime_ps": 36, "percent_of_heat": 3.4}, {"branch": 5, "at": "q = (1/9, 1/9, 0)", "equivalent_wavevectors": 6, "frequency_cm-1": 77, "speed_km_per_s": 5.3, "lifetime_ps": 21, "percent_of_heat": 2.8}, {"branch": 6, "at": "q = (2/9, 0, 1/5)", "equivalent_wavevectors": 12, "frequency_cm-1": 89, "speed_km_per_s": 4.5, "lifetime_ps": 16, "percent_of_heat": 2.7}, {"branch": 3, "at": "q = (0, 0, 1/5)", "equivalent_wavevectors": 2, "frequency_cm-1": 24, "speed_km_per_s": 3.7, "lifetime_ps": 91, "percent_of_heat": 2.3}, {"branch": 6, "at": "q = (2/9, 0, 0)", "equivalent_wavevectors": 6, "frequency_cm-1": 88, "speed_km_per_s": 5.1, "lifetime_ps": 20, "percent_of_heat": 2.2}], "heat_capacity_weighted_anharmonic_linewidth_percent_of_frequency": 1.2, "cubic_forces_at_classical_thermal_displacements_percent_of_harmonic": 14, "four_phonon_percent_of_heat_carrying_phonons_scattering": 4, "tunnelling_percent_of_conductivity": 3}, "structure": {"cell": {"a": 5.435, "c": 10.744}, "sites": [["Sr", "2b", 0, 0, 0], ["Bi", "2c", "1/3", "2/3", 0.25], ["Sb", "2d", "2/3", "1/3", 0.25], ["O", "12i", 0.0151, 0.3814, 0.6445]], "relaxed_in": "r²SCAN", "starting_structure": "a calculated one from the Alexandria database"}, "ground_state": {"method": "r²SCAN", "program": "dft", "energy_above_hull_meV_per_atom": 14, "magnetic_order": "none"}, "notes_on_the_results": {"notes": ["The conductivity would be 5% higher without four-phonon scattering, and 1% higher in the relaxation-time approximation.", "Our own correction for the longest sound waves, which phono3py's mesh samples poorly, gives 13% of the conductivity.", "The grains' walls are taken to scatter every phonon. The conductivity in grains includes 0.22 W/(m K) of tunnelling, which was calculated again with the walls' scattering added to the modes' widths. The values by axis within one grain include tunnelling.", "Tunnelling isn't calculated again for the mean values without four-phonon scattering and with one isotope of each element, but is held at 0.22 W/(m K).", "By the fitted force constants, the lowest optical mode at Γ is 56 cm⁻¹, moving the atoms mostly perpendicular to c, with 51% of its kinetic energy on Bi, 28% on Sb and 21% on O; and the lowest mode of the waves that double the cell, at A, is 37 cm⁻¹, moving the atoms mostly perpendicular to c, with 44% of its kinetic energy on Bi, 25% on Sb, 19% on O and 12% on Sr. Under 40 cm⁻¹ the fit can be off by tens of cm⁻¹, and can hide a weak instability. A mode can be low because its atoms are heavy, so these shares needn't show which atom is held most loosely.", "A separate calculation of its harmonic spectrum, by frozen waves, found no imaginary mode at its own wavevectors."]}, "run_times": {"this_property": ["Drawing of randomly displaced supercells: 2 s on 4 vCPUs (Intel Xeon).", "r²SCAN single point, 62 runs: from 7 s (54 atoms, 6 k-points) to 25 s (90 atoms, 2×2×2 k-mesh) on 16 vCPUs, summing to 13 min.", "r²SCAN single point, 20 runs: from 13 s (54 atoms, 3 k-points) to 24 s (72 atoms, 3 k-points) on 4 vCPUs (AMD EPYC), summing to 6.4 min.", "r²SCAN DFPT permittivity and Born charges with their ground state (18 atoms, 75 k-points, further k-points of its own for the field's response): 17 s on 16 vCPUs (AMD EPYC).", "phono3py and FourPhonon, phonon Boltzmann transport with three-phonon scattering and randomly sampled four-phonon processes, after a fit of force constants to given forces (18 atoms, 405 three-phonon q-points): 3.6 min on 16 vCPUs (AMD EPYC).", "Together these used 4.8 vCPU-hours."]}}